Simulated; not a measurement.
{"formula": "C10H8AgClN2", "space_group": "C2/c", "property": "refractive index and optical absorption", "method": {"name": "r²SCAN+rVV10 by independent particles, moved to HSE06's gap, without excitons, local fields, phonons or spin–orbit coupling", "program": "dft", "known_error": "In our tests on 54 crystals with direct gaps over 1.2 eV, it missed the refractive index measured below the gap by 3% on average, while Abbe numbers were about a quarter too high, and absorption near the edge was often only half the measured."}, "notes": ["Local fields would lower the index and the absorption most for light polarised perpendicular to its layers. In our tests on four layered semiconductors, that index less the one within the layers was 0.2 to 0.6 too high, so a large birefringence may be half the real one, and a small one many times too small or of the wrong sign.", "The onsets share the error of HSE06's gap. In our tests on 80 compounds of Cu or Ag, HSE06 missed the measured gap by 0.35 eV on average, and was usually too narrow.", "Coordinates of k are in the reciprocal axes of the conventional cell.", "The remaining notes are on the crystal's structure and ground state.", "r²SCAN+rVV10 puts Cu's and Ag's filled d levels too high, so such a compound's gap is typically 0.6 to 1.1 eV too narrow, and can close."], "structure": {"cell": {"a": 12.827, "b": 13.328, "c": 5.833, "beta": 116.54}, "sites": [["Ag", "4e", 0, 0.0822, 0.25], ["C", "8f", 0.064, 0.3648, 0.3128], ["C", "8f", 0.1256, 0.3988, 0.1821], ["C", "8f", 0.1285, 0.3368, 0.5687], ["C", "8f", 0.2458, 0.4059, 0.3103], ["C", "8f", 0.2487, 0.3467, 0.6828], ["N", "8f", 0.1929, 0.1186, 0.4422], ["H", "8f", 0.0803, 0.4229, -0.0158], ["H", "8f", 0.086, 0.3039, 0.6749], ["H", "8f", 0.198, 0.1729, 0.1178], ["H", "8f", 0.2034, 0.068, 0.7849], ["Cl", "4e", 0, 0.8798, 0.25]], "relaxed_in": "r²SCAN+rVV10", "starting_structure": "a measured one from the Crystallography Open Database"}, "values": {"refractive_index_at_long_wavelengths": 1.91, "electronic_permittivity": 3.64, "refractive_index_at_589_nm": 1.99, "refractive_index_at_589_nm_by_polarisation": {"along b": 1.73, "at 5° from c": 1.98, "nearly perpendicular to the bc plane": 2.22}, "birefringence_at_long_wavelengths": 0.399, "birefringence_at_589_nm": 0.487, "abbe_number": null, "onset_of_direct_absorption_at_1_per_μm_eV": 2.7, "onset_above_band_gap_eV": 0.02, "onset_of_direct_absorption_at_10_per_μm_eV": 4.02, "direct_absorption_at_589_nm_per_μm": 0, "efficiency_of_an_ideal_solar_cell_0.5_μm_thick_by_direct_absorption_percent": 8.4}, "ground_state": {"method": "r²SCAN+rVV10", "program": "dft", "energy_above_hull_meV_per_atom": 236, "magnetic_order": "none"}, "notes_on_the_results": {"notes": ["Every transition is moved up by 1.06 eV, which makes the least direct gap 2.70 eV, as in HSE06. That is also its band gap, to within 0.02 eV.", "The transition across r²SCAN+rVV10's least direct gap, at a point near k = (0.26, 0.02, −0.55), is weak: its Kane energy 2|p|²/m is 0.07 eV, as a mean over polarisations. The first transition at that point whose mean Kane energy is 1 eV or more lies 2.20 eV higher.", "Some polarisation reaches 1 per μm at 2.70 eV, and at 3.82 eV all of them do, a spread of 1.12 eV. The first polarisation lies at 50° from a and the last at 5° from c, 62° apart.", "Up to 10 eV, the mean ε₂, smoothed, has 7 peaks, of which the lowest in energy and the most prominent are 0.50 at 2.8 eV, 3.5 at 5.0 eV, 4.1 at 5.6 eV and 6.6 at 6.6 eV.", "The mean index rises by 0.0944 from 656 to 486 nm, for an Abbe number of 10.5, which doesn't count, since the crystal absorbs at or near those wavelengths.", "Sunlight (AM1.5G) offers 4.1 mA/cm² above the band gap of 2.68 eV, of which a film 500 nm thick on a mirror, with no reflection at its front, absorbs 3.8. With only the radiative loss of a perfect absorber with that gap, a film's efficiency would be 8.4%."]}, "run_times": {"this_property": ["HSE06 single point with band energies (44 atoms, 24 k-points, bands at 3 k-points): 61 s on 16 vCPUs (AMD EPYC).", "r²SCAN+rVV10 single point with independent-particle optics, 2 runs (44 atoms, 45 k-points): 40 s (1 k-point for the optics, 58 empty bands) and 2.9 min (108 empty bands) on 16 vCPUs.", "Together these used 74 vCPU-minutes."]}}